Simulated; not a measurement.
{"formula": "Zr6C2N", "space_group": "P-31m", "property": "orbital make-up of the electronic states", "method": {"name": "r²SCAN, with Löwdin's projections of the states", "program": "our DFT code", "known_error": "In our tests on 61 crystals, our DFT code and VASP agreed within 0.05 eV on a centre and 1 point on a share nine times in ten, but another choice of orbitals often changes a share by 10 to 60% of itself, and typically moves a centre by 0.1 eV, or by 0.3 for an early metal's d and 0.7 for a metal's p."}, "notes": ["Our DFT code projects the states on free atoms' orbitals, made orthogonal by Löwdin's method, and our own script averages over energy, so counts and shares are approximate.", "A shell's centre is the mean energy of the middle 80% of its filled states, over all its element's atoms, and its marks are the means around their 10% and 90% points. Its count includes its share of the bonds, so a formally empty shell has one too.", "What a shell has below the lowest energy that is counted, as in the 2s bands of N, O and F, is left out, so its count can be short.", "Energies are from the Fermi level, and states are counted down to −12 eV. A shell may have gaps between its marks, so its centre is a mean and needn't be a level. Weight in a distant band can pull a mark far out, and the centre too.", "Densities of states are of both spins, and are converged to about 5%, except beside narrow peaks and in dips. Those at the Fermi level are averaged over about 0.1 eV, so beside a steep edge they take in its tail.", "The rest of the states lies in shells that aren't named, such as most elements' outer s, or in no orbital, as between the atoms. Most metals' empty p shells aren't projected on, so their neighbours' counts and shares take in part of that weight."], "caution": "The crystal's structure or ground state is in some doubt; see the notes after the results.", "values": {"filled_shells": {"Zr 4d": {"electrons_per_atom": 2.8, "centre_eV": -2.05, "lower_mark_eV": -5.9, "upper_mark_eV": -0.3}, "C 2p": {"electrons_per_atom": 3.3, "centre_eV": -3.26, "lower_mark_eV": -4.3, "upper_mark_eV": -1.9}, "N 2p": {"electrons_per_atom": 4.1, "centre_eV": -4.77, "lower_mark_eV": -5.3, "upper_mark_eV": -3.2}}, "states_at_the_fermi_level_per_eV_per_atom": 0.68, "mean_states_per_eV_per_atom_in_ranges_from_the_fermi_level": {"−1.5 to 0 eV": 0.82, "−0.3 to 0 eV": 0.74, "0 to 0.3 eV": 0.6, "0 to 1.5 eV": 0.48}, "shares_at_the_fermi_level_percent": {"Zr 4d": 82, "C 2p": 5, "N 2p": 2, "the rest": 12}, "states_at_the_fermi_level_per_eV_per_atom_of_its_element": {"Zr 4d": 0.83, "C 2p": 0.14, "N 2p": 0.095}}, "structure": {"cell": {"a": 5.74, "c": 5.381}, "sites": [["Zr", "6k", 0.3314, 0, 0.2358], ["C", "2c", "1/3", "2/3", 0], ["N", "1a", 0, 0, 0]], "relaxed_in": "r²SCAN", "starting_structure": "a calculated one from the Alexandria database"}, "ground_state": {"method": "r²SCAN", "program": "our DFT code", "energy_above_hull_meV_per_atom": 58, "magnetic_order": "ferromagnetic", "kind_of_order_is_decided_in_this_method": false}, "notes_on_the_results": {"notes": ["Within 1.5 eV of the Fermi level the density of states, per eV and atom and averaged over about 0.1 eV, is highest (1.01) at −0.55 eV. It stays above half of that from −1.68 to +0.62 eV, which reaches beyond those 1.5 eV. Within 1.5 eV of the Fermi level it is lowest (0.24) at +0.95 eV.", "The remaining notes are on the crystal's structure and ground state.", "Another structure of this formula, one from Alexandria in space group P4_2/mnm, lies 6 meV per atom below the crystal.", "The magnetic order is undecided, since the lowest states are too close to rank with confidence. DFT often gives a metal weak moments that the real one lacks, so this one's may not be real."]}, "run_times": {"this_property": ["Our DFT code, r²SCAN single point with density of states, 2 runs (9 atoms, 2,028-point k-mesh for the density of states, spin-polarised): 35 s (7×7×7 k-mesh) and 75 s (1,210 k-points) on 16 vCPUs (AMD EPYC)."]}}